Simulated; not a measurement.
{"formula": "Mg2Ni5Si4", "space_group": "Fmmm", "property": "electric field gradients and quadrupole couplings", "method": {"name": "r²SCAN", "program": "our DFT code", "known_error": "In our tests on 74 crystals, 83 quadrupole couplings of various elements lay typically 10% from the measured ones, and within 25% four times in five, though small ones can be far off."}, "notes": ["The gradients are for atoms at rest. Vzz is the tensor's principal value of largest size. A coupling is the size of eQVzz/h, for the isotope's tabulated quadrupole moment Q (Stone, IAEA, INDC(NDS)-0833, 2021). A site's number counts its element's sites in the structure's order."], "caution": "Some of these results are doubtful; see the notes after them.", "structure": {"cell": {"a": 4.971, "b": 8.461, "c": 14.211}, "sites": [["Mg", "8i", 0, 0, 0.387], ["Ni", "4a", 0, 0, 0], ["Ni", "8e", 0.25, 0.25, 0], ["Ni", "8f", 0.25, 0.25, 0.25], ["Si", "16m", 0, 0.1633, 0.1284]], "relaxed_in": "r²SCAN", "starting_structure": "a calculated one from the Alexandria database"}, "values": {"sites": {"Mg": {"Vzz_1e21_V_per_m2": 0.67, "asymmetry": 0.19, "Vzz_axis": "along c", "isotope": "25Mg", "quadrupole_coupling_size_MHz": 3.2, "highest_NQR_line_MHz": 0.953}, "Ni1": {"Vzz_1e21_V_per_m2": 5.19, "asymmetry": 0.18, "isotope": "61Ni", "quadrupole_coupling_size_MHz": 20.3, "highest_NQR_line_MHz": 10.2}, "Ni2": {"Vzz_1e21_V_per_m2": 4.0, "asymmetry": 0.91, "isotope": "61Ni", "quadrupole_coupling_size_MHz": 15.7, "highest_NQR_line_MHz": 8.86}, "Ni3": {"Vzz_1e21_V_per_m2": -3.07, "asymmetry": 0.79, "isotope": "61Ni", "quadrupole_coupling_size_MHz": 12.0, "highest_NQR_line_MHz": 6.62}, "Si": {"Vzz_1e21_V_per_m2": -6.3, "asymmetry": 0.35}}}, "ground_state": {"method": "r²SCAN", "program": "our DFT code", "energy_above_hull_meV_per_atom": 91, "magnetic_order": "none"}, "notes_on_the_results": {"notes": ["The gradient at Ni1, Ni2 and Ni3 is less sure than the known error says. In our repeats of gradients over 0.3 × 10²¹ V/m² that passed our other checks, our DFT code's and VASP's sizes differed by over a quarter at 17 of 48 sites of Ni and 12 of 44 of Ir, against 4% of all others.", "At Ni1, Ni2, Ni3 and Si, a coarser mesh of k-points may change the gradient by up to a quarter, or by 0.04 × 10²¹ V/m² where it is small.", "Where the asymmetry is near 1, Vzz's sign and axis say little."]}, "run_times": {"this_property": ["Our DFT code, r²SCAN single point with electric field gradients (11 atoms, 1,536 k-points): 14 s on 16 vCPUs (AMD EPYC).", "Our DFT code, r²SCAN single point with electric field gradients (11 atoms, 600 k-points): 48 s on 4 vCPUs (Intel Xeon).", "Together these used 6.9 vCPU-minutes."]}}